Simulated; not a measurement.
{"material": "amorphous AlPO₄ on monolayer MoS₂", "family": "amorphous insulators on monolayer channels", "design": {"channel": "MoS2", "host": "P", "guest": "Al", "share": 0.5, "nitrogen": 0}, "what": "one periodic stack of amorphous AlPO₄ and monolayer MoS₂, with two interfaces", "formula": "Al21Mo12H8O88P21S24", "method": "A stack is periodic, with one perfect trigonal prismatic sheet of 12 formula units between the two faces of a film of the insulator. The film was melted and quenched alone by the learned potential PET-MAD, with every mass set to 25 u, and four hydrogens on each face, which extra anions balance (two H₂O in an oxide). Restraints kept it within 21 Å, the anions apart, and each hydrogen on an anion near its face. That potential, with D3's dispersion, laid the sheet on the film and set the stack's height. Then r²SCAN+rVV10 relaxed its atoms for up to about eight steps at Γ, and r²SCAN at one other k-point lined up the sheet and the film's middle by the potentials at their atoms. The insulator's edges are medians over 6 cells of the glass alone, which PET-MAD quenched and r²SCAN relaxed. They are from PBE0 with 1/ε∞ of exact exchange, in one snapshot of PET-MAD's zero-point and 300 K vibrations. The sheet is cut from the 2H crystal, as r²SCAN+rVV10 relaxes that. Its edges are the free sheet's in HSE06, each moved as spin–orbit coupling moves r²SCAN's. The code is our DFT code, but for the crystal, the spin–orbit shifts and the glass's ε∞, which are VASP's.", "check_against_measurements": {"summary": "This method failed its check, against 20 barriers for holes by photoemission on MoS₂ and WS₂ of one or more layers. A change of insulator was 1.31 eV off (root mean square), where 0.5 was allowed and predicting no change gives 1.28. The values were 1.0 eV off, and the worst, one each of TiO₂ and ZnO, 2.5 eV. Three changes of channel on silica were 0.95 eV off, against 0.57. Six conduction edges by internal photoemission were from 0.4 eV too low to 1.4 eV too high. These figures are from before hydrogen was tethered to the anions in the melt. The channel's gap, which the barrier for electrons subtracts, is unchecked, as are the density, the permittivity and the bonds.", "properties": {}}, "caveats": ["The barriers rest on the dipoles of the film's faces, which the potential and the assumed amount of hydrogen set, and the standard errors leave that out. The potential feels no long-range field, and nothing keeps a film unpolarised. So a stack's barriers are for the film's middle, between faces whose own can differ by 2 eV. An insulator that is grown on a sheet may meet it quite differently, and its screening of the sheet's gap isn't included.", "A stack has a gap if r²SCAN gives it over 0.3 eV at its one k-point. The others are averaged in, and the mean is unsound if they are the majority.", "By our own rule, a cell is partly crystallised if its cations' strongest Bragg peak is over half a perfect crystal's. Glassy ones have 0.15 to 0.4 of it, and some lie between.", "The hybrid's gaps of these glasses can miss those of real films by about 2 eV either way. Silica's is 9.9 eV against a measured 8.9 (Afanas'ev and Stesmans, 2000).", "The quick quench leaves defects in some films, such as molecules of water, or silicon with under four anions."], "against_photoemission": "This very pair wasn't compared. In the check's Al₂O₃ on monolayer MoS₂, the insulator's conduction edge over the channel's valence edge is 0.31 eV above one group's measured value, and the barrier for holes is 0.61 eV below one group's measured value. In the check's Al₂O₃ on multilayer MoS₂, the barrier for holes is within 0.1 eV of the median of 2 series of measurements (whose values span 0.0 eV). In the check's Al₀.₅₇Hf₀.₄₃O₁.₇₂ on multilayer MoS₂, the barrier for holes is 0.18 eV below one group's measured value. In the check's Al₀.₇₁Hf₀.₂₉O₁.₆₅ on multilayer MoS₂, the barrier for holes is 0.25 eV below one group's measured value. This design may miss by another amount.", "this_stack": {"electron_barrier_ev": 3.153, "hole_barrier_ev": 3.82, "r2scan_gap_at_one_k_point_ev": 2.128}, "mean_of_all_stacks": {"electron_barrier_ev": 3.181, "hole_barrier_ev": 3.795, "percent_with_a_gap": 75.0}, "partly_crystallised": false, "strongest_bragg_peak_of_the_cations": 0.204, "closest_pair_across_without_hydrogen": {"atoms": "S–O", "angstrom": 2.96}, "hydrogens_on_no_anion": 0, "oxygens_with_two_or_more_hydrogens": 1, "quench_ps": 14.1, "structure_from_learned_potential": {"lattice_angstrom": [[11.0, 0.0, 0.0], [-5.5, 9.526, 0.0], [0.0, 0.0, 26.734]], "sites_fractional": [["Mo", 0.1549, 0.6735, 0.0561], ["S", 0.8207, 0.34, 0.998], ["S", 0.8218, 0.339, 0.1145], ["Mo", 0.3213, 0.0059, 0.056], ["S", 0.9876, 0.6721, 0.9984], ["S", 0.9891, 0.674, 0.1144], ["Mo", 0.1545, 0.1728, 0.0557], ["S", 0.8196, 0.8396, 0.9986], ["S", 0.822, 0.8411, 0.1147], ["Mo", 0.3217, 0.5073, 0.0563], ["S", 0.9875, 0.1725, 0.9976], ["S", 0.9877, 0.1736, 0.1132], ["Mo", 0.4881, 0.8401, 0.0566], ["S", 0.1557, 0.5075, 0.9978], ["S", 0.1542, 0.5071, 0.1139], ["Mo", 0.4889, 0.3396, 0.0566], ["S", 0.1544, 0.0058, 0.9977], ["S", 0.154, 0.0063, 0.1139], ["Mo", 0.6547, 0.6731, 0.0568], ["S", 0.3231, 0.3409, 0.9982], ["S", 0.3207, 0.3398, 0.1142], ["Mo", 0.8203, 0.0062, 0.0561], ["S", 0.4886, 0.6741, 0.9986], ["S", 0.4875, 0.6736, 0.1149], ["Mo", 0.6552, 0.1728, 0.0563], ["S", 0.322, 0.8396, 0.998], ["S", 0.321, 0.84, 0.1143], ["Mo", 0.822, 0.5058, 0.0569], ["S", 0.4889, 0.1736, 0.9982], ["S", 0.4883, 0.1721, 0.1144], ["Mo", 0.9873, 0.8392, 0.056], ["S", 0.6563, 0.5063, 0.9993], ["S", 0.6553, 0.5063, 0.115], ["Mo", 0.9877, 0.34, 0.0556], ["S", 0.6542, 0.0059, 0.9982], ["S", 0.6551, 0.0069, 0.1145], ["O", 0.3855, 0.7403, 0.8315], ["Al", 0.631, 0.0104, 0.3962], ["O", 0.726, 0.5874, 0.8302], ["O", 0.7253, 0.812, 0.5557], ["P", 0.0931, 0.7342, 0.7033], ["O", 0.2421, 0.2698, 0.7259], ["Al", 0.0183, 0.1166, 0.7561], ["P", 0.608, 0.0611, 0.6395], ["O", 0.4693, 0.9154, 0.4305], ["O", 0.4319, 0.9524, 0.7755], ["Al", 0.3004, 0.3103, 0.5012], ["P", 0.9165, 0.2237, 0.6617], ["P", 0.8703, 0.8905, 0.5312], ["P", 0.4412, 0.0788, 0.345], ["O", 0.4004, 0.1787, 0.6934], ["O", 0.8251, 0.482, 0.6475], ["O", 0.9849, 0.9537, 0.5718], ["Al", 0.0702, 0.1742, 0.3566], ["P", 0.7945, 0.5719, 0.6806], ["O", 0.0116, 0.2071, 0.4149], ["P", 0.6271, 0.623, 0.3842], ["P", 0.1144, 0.9316, 0.7805], ["O", 0.2887, 0.1388, 0.2185], ["O", 0.4167, 0.2383, 0.5431], ["O", 0.4763, 0.6257, 0.5976], ["Al", 0.3817, 0.4392, 0.3321], ["O", 0.5975, 0.6037, 0.9063], ["O", 0.7501, 0.9375, 0.4069], ["O", 0.711, 0.6202, 0.4275], ["O", 0.265, 0.1944, 0.4518], ["O", 0.6558, 0.3391, 0.5038], ["O", 0.0572, 0.9118, 0.832], ["P", 0.3985, 0.2288, 0.2551], ["Al", 0.5645, 0.8062, 0.5728], ["Al", 0.8996, 0.7139, 0.4439], ["O", 0.8836, 0.0129, 0.499], ["O", 0.8807, 0.5244, 0.4518], ["P", 0.7337, 0.8642, 0.7922], ["O", 0.1956, 0.1557, 0.6445], ["O", 0.503, 0.0085, 0.6819], ["O", 0.4017, 0.6047, 0.3141], ["P", 0.4227, 0.8746, 0.4863], ["O", 0.9149, 0.4897, 0.5546], ["O", 0.0914, 0.7835, 0.7608], ["O", 0.9359, 0.2969, 0.5018], ["Al", 0.6497, 0.5665, 0.771], ["O", 0.9849, 0.3797, 0.656], ["O", 0.3564, 0.3197, 0.2851], ["O", 0.0973, 0.6774, 0.6409], ["O", 0.9473, 0.1566, 0.6175], ["O", 0.1662, 0.2533, 0.5492], ["O", 0.9413, 0.7122, 0.6925], ["O", 0.1715, 0.092, 0.3671], ["O", 0.3254, 0.4684, 0.8512], ["O", 0.2333, 0.872, 0.6879], ["O", 0.708, 0.8071, 0.847], ["Al", 0.255, 0.8161, 0.4097], ["P", 0.9705, 0.5388, 0.402], ["Al", 0.5505, 0.5277, 0.621], ["Al", 0.1037, 0.3739, 0.5313], ["O", 0.2685, 0.7682, 0.4768], ["O", 0.7357, 0.5061, 0.7313], ["O", 0.2658, 0.9758, 0.5904], ["O", 0.2286, 0.9594, 0.433], ["O", 0.2384, 0.3625, 0.3713], ["O", 0.0675, 0.4847, 0.4174], ["O", 0.7531, 0.169, 0.6645], ["O", 0.5071, 0.6571, 0.3996], ["Al", 0.8402, 0.3959, 0.5025], ["O", 0.2127, 0.4814, 0.7654], ["P", 0.0543, 0.2639, 0.2457], ["Al", 0.1489, 0.3866, 0.421], ["P", 0.4344, 0.7122, 0.3567], ["O", 0.4139, 0.3891, 0.6541], ["O", 0.2713, 0.5462, 0.6742], ["O", 0.4738, 0.474, 0.7711], ["Al", 0.8737, 0.141, 0.4609], ["Al", 0.4206, 0.0861, 0.5628], ["P", 0.2608, 0.0978, 0.4112], ["O", 0.5892, 0.1096, 0.3507], ["O", 0.9109, 0.2449, 0.2266], ["O", 0.6175, 0.4685, 0.5738], ["O", 0.2989, 0.6894, 0.3793], ["O", 0.1759, 0.4113, 0.2274], ["O", 0.5444, 0.8596, 0.3446], ["Al", 0.0809, 0.1223, 0.5954], ["O", 0.7302, 0.1435, 0.4386], ["O", 0.5521, 0.4882, 0.3545], ["P", 0.2447, 0.5856, 0.7249], ["O", 0.0388, 0.9743, 0.741], ["O", 0.114, 0.6087, 0.7245], ["O", 0.1499, 0.4945, 0.5798], ["O", 0.4163, 0.1692, 0.3863], ["O", 0.7006, 0.6236, 0.6582], ["O", 0.9321, 0.8628, 0.4061], ["O", 0.5727, 0.1409, 0.6009], ["Al", 0.9813, 0.5033, 0.6125], ["O", 0.6336, 0.9507, 0.6154], ["O", 0.8976, 0.7857, 0.502], ["O", 0.728, 0.7537, 0.7572], ["O", 0.2255, 0.4169, 0.4801], ["O", 0.6064, 0.8847, 0.7786], ["O", 0.1319, 0.2282, 0.8055], ["P", 0.8382, 0.8961, 0.3748], ["Al", 0.378, 0.0251, 0.7248], ["O", 0.3799, 0.7297, 0.7361], ["O", 0.5467, 0.3249, 0.231], ["P", 0.3152, 0.2489, 0.68], ["O", 0.5059, 0.8158, 0.512], ["O", 0.889, 0.4851, 0.356], ["Al", 0.3062, 0.6002, 0.6111], ["O", 0.0563, 0.7067, 0.4059], ["O", 0.2696, 0.0375, 0.7736], ["O", 0.8565, 0.0108, 0.7908], ["Al", 0.2509, 0.8351, 0.6199], ["O", 0.0547, 0.2606, 0.3018], ["O", 0.4512, 0.0093, 0.512], ["O", 0.7285, 0.7484, 0.348], ["O", 0.9551, 0.1851, 0.7111], ["O", 0.9176, 0.0065, 0.3357], ["O", 0.4844, 0.4384, 0.4942], ["O", 0.8671, 0.7536, 0.8975], ["O", 0.3632, 0.7766, 0.6016], ["O", 0.4332, 0.1392, 0.2924], ["P", 0.7197, 0.676, 0.8728], ["P", 0.4436, 0.8255, 0.7863], ["P", 0.5558, 0.3789, 0.5275], ["O", 0.324, 0.9294, 0.3491], ["Al", 0.2977, 0.3836, 0.7831], ["O", 0.0699, 0.151, 0.2187], ["H", 0.864, 0.2699, 0.2518], ["H", 0.5442, 0.3374, 0.1952], ["H", 0.1643, 0.1479, 0.219], ["H", 0.21, 0.4848, 0.2524], ["H", 0.4121, 0.4917, 0.8691], ["H", 0.1013, 0.2148, 0.8397], ["H", 0.9448, 0.8098, 0.8725], ["H", 0.3347, 0.562, 0.8462]]}, "structure_after_r2scan": {"lattice_angstrom": [[11.0, 0.0, 0.0], [-5.5, 9.526, 0.0], [0.0, 0.0, 26.734]], "sites_fractional": [["Mo", 0.133, 0.6622, 0.0556], ["S", 0.7999, 0.3288, 0.9974], ["S", 0.8, 0.3283, 0.1144], ["Mo", 0.2984, 0.9941, 0.0555], ["S", 0.9659, 0.6616, 0.9975], ["S", 0.9666, 0.662, 0.1143], ["Mo", 0.1333, 0.1615, 0.0555], ["S", 0.7981, 0.8284, 0.9983], ["S", 0.7995, 0.8286, 0.1145], ["Mo", 0.2998, 0.4951, 0.0558], ["S", 0.9662, 0.1617, 0.9973], ["S", 0.9671, 0.1625, 0.1137], ["Mo", 0.466, 0.8285, 0.0559], ["S", 0.1334, 0.4954, 0.9971], ["S", 0.1336, 0.4967, 0.1137], ["Mo", 0.4665, 0.3284, 0.0559], ["S", 0.1319, 0.9941, 0.997], ["S", 0.1328, 0.995, 0.1141], ["Mo", 0.6325, 0.6615, 0.0562], ["S", 0.3006, 0.3288, 0.9972], ["S", 0.2992, 0.328, 0.1142], ["Mo", 0.7994, 0.9953, 0.0561], ["S", 0.4663, 0.662, 0.9977], ["S", 0.4657, 0.6617, 0.1144], ["Mo", 0.6338, 0.1617, 0.0557], ["S", 0.2997, 0.8284, 0.9971], ["S", 0.299, 0.8284, 0.1141], ["Mo", 0.7999, 0.4949, 0.0561], ["S", 0.4665, 0.1617, 0.9974], ["S", 0.466, 0.1598, 0.1136], ["Mo", 0.9658, 0.8284, 0.0559], ["S", 0.6332, 0.4948, 0.9981], ["S", 0.6334, 0.495, 0.1145], ["Mo", 0.9667, 0.3289, 0.0557], ["S", 0.633, 0.9948, 0.9974], ["S", 0.6327, 0.995, 0.1144], ["O", 0.4125, 0.7516, 0.8292], ["Al", 0.6379, 0.0169, 0.3966], ["O", 0.7402, 0.6, 0.8295], ["O", 0.7335, 0.8187, 0.5566], ["P", 0.1061, 0.7402, 0.7034], ["O", 0.2515, 0.2758, 0.7261], ["Al", 0.0444, 0.1319, 0.7541], ["P", 0.6207, 0.0699, 0.6393], ["O", 0.4764, 0.9239, 0.4313], ["O", 0.4499, 0.9625, 0.7745], ["Al", 0.3096, 0.3179, 0.5013], ["P", 0.9289, 0.2316, 0.6614], ["P", 0.8779, 0.8957, 0.5319], ["P", 0.4481, 0.0859, 0.3456], ["O", 0.4091, 0.1841, 0.6935], ["O", 0.8376, 0.4905, 0.6466], ["O", 0.9942, 0.9594, 0.5721], ["Al", 0.0785, 0.1799, 0.3572], ["P", 0.8087, 0.5806, 0.6802], ["O", 0.0197, 0.2117, 0.4155], ["P", 0.6322, 0.6276, 0.385], ["P", 0.1254, 0.938, 0.7796], ["O", 0.2416, 0.1043, 0.2336], ["O", 0.4271, 0.245, 0.5438], ["O", 0.4869, 0.6308, 0.5978], ["Al", 0.3853, 0.4462, 0.3302], ["O", 0.6057, 0.6181, 0.9032], ["O", 0.7601, 0.9458, 0.4078], ["O", 0.7168, 0.6235, 0.428], ["O", 0.2734, 0.201, 0.4526], ["O", 0.6652, 0.347, 0.5038], ["O", 0.0629, 0.9184, 0.83], ["P", 0.3735, 0.2152, 0.2559], ["Al", 0.5711, 0.812, 0.5734], ["Al", 0.9056, 0.7175, 0.4448], ["O", 0.8919, 0.0177, 0.4994], ["O", 0.8901, 0.5315, 0.4522], ["P", 0.7532, 0.876, 0.7888], ["O", 0.2048, 0.163, 0.6443], ["O", 0.5134, 0.0158, 0.6809], ["O", 0.4135, 0.6157, 0.3153], ["P", 0.4316, 0.8813, 0.487], ["O", 0.9258, 0.4957, 0.554], ["O", 0.1015, 0.7885, 0.7605], ["O", 0.9445, 0.3017, 0.5017], ["Al", 0.6654, 0.576, 0.7702], ["O", 0.9954, 0.3871, 0.6551], ["O", 0.3619, 0.3316, 0.2824], ["O", 0.1122, 0.6829, 0.6409], ["O", 0.9565, 0.1633, 0.6167], ["O", 0.1755, 0.2599, 0.5491], ["O", 0.956, 0.7208, 0.6908], ["O", 0.1818, 0.0998, 0.3677], ["O", 0.3492, 0.4815, 0.8507], ["O", 0.2462, 0.878, 0.6882], ["O", 0.7244, 0.8211, 0.8436], ["Al", 0.2637, 0.8239, 0.4103], ["P", 0.9784, 0.5459, 0.4018], ["Al", 0.5617, 0.5341, 0.6217], ["Al", 0.1123, 0.3799, 0.531], ["O", 0.277, 0.7754, 0.478], ["O", 0.7531, 0.5154, 0.7311], ["O", 0.2796, 0.9825, 0.5915], ["O", 0.2342, 0.9647, 0.4342], ["O", 0.244, 0.3684, 0.3706], ["O", 0.0724, 0.4875, 0.4162], ["O", 0.7651, 0.1749, 0.6654], ["O", 0.5163, 0.6659, 0.4016], ["Al", 0.849, 0.401, 0.5022], ["O", 0.2311, 0.4917, 0.7657], ["P", 0.0036, 0.222, 0.2498], ["Al", 0.1563, 0.3921, 0.4208], ["P", 0.4438, 0.7199, 0.3582], ["O", 0.4243, 0.3948, 0.6541], ["O", 0.2824, 0.5511, 0.674], ["O", 0.4893, 0.4788, 0.7682], ["Al", 0.8804, 0.144, 0.4609], ["Al", 0.4333, 0.0944, 0.5638], ["P", 0.2692, 0.1038, 0.4122], ["O", 0.5965, 0.1161, 0.3505], ["O", 0.8478, 0.1869, 0.2452], ["O", 0.628, 0.4752, 0.5742], ["O", 0.3083, 0.6968, 0.381], ["O", 0.1, 0.3501, 0.2153], ["O", 0.5532, 0.8679, 0.3465], ["Al", 0.09, 0.1287, 0.5952], ["O", 0.7375, 0.1493, 0.4393], ["O", 0.5544, 0.4936, 0.3552], ["P", 0.2595, 0.5937, 0.7248], ["O", 0.0576, 0.9843, 0.7384], ["O", 0.1278, 0.6153, 0.7249], ["O", 0.1613, 0.5012, 0.5792], ["O", 0.4255, 0.1737, 0.3889], ["O", 0.7127, 0.6306, 0.6584], ["O", 0.9388, 0.866, 0.407], ["O", 0.5878, 0.1525, 0.601], ["Al", 0.9934, 0.5112, 0.6118], ["O", 0.6453, 0.9599, 0.6146], ["O", 0.9036, 0.7896, 0.5029], ["O", 0.7457, 0.7622, 0.7549], ["O", 0.234, 0.4236, 0.4798], ["O", 0.6264, 0.8965, 0.7731], ["O", 0.1509, 0.2376, 0.8061], ["P", 0.8458, 0.9008, 0.3759], ["Al", 0.3901, 0.0322, 0.7251], ["O", 0.3942, 0.7395, 0.7342], ["O", 0.4995, 0.2938, 0.2191], ["P", 0.3247, 0.2549, 0.6799], ["O", 0.5158, 0.8222, 0.5119], ["O", 0.8938, 0.494, 0.3565], ["Al", 0.3167, 0.6047, 0.6111], ["O", 0.0661, 0.7131, 0.4065], ["O", 0.282, 0.0413, 0.7747], ["O", 0.8769, 0.0214, 0.7867], ["Al", 0.2653, 0.8415, 0.6206], ["O", 0.0558, 0.2623, 0.3029], ["O", 0.4625, 0.0162, 0.5132], ["O", 0.7348, 0.7536, 0.3491], ["O", 0.9725, 0.1961, 0.7101], ["O", 0.9264, 0.0101, 0.3367], ["O", 0.4935, 0.4456, 0.495], ["O", 0.8755, 0.7656, 0.8981], ["O", 0.3771, 0.7824, 0.6016], ["O", 0.438, 0.1526, 0.2953], ["P", 0.7312, 0.6894, 0.8715], ["P", 0.4648, 0.8368, 0.7839], ["P", 0.565, 0.3854, 0.5281], ["O", 0.3313, 0.936, 0.3498], ["Al", 0.3159, 0.3942, 0.7845], ["O", 0.0084, 0.0969, 0.2279], ["H", 0.813, 0.2133, 0.2741], ["H", 0.4966, 0.2424, 0.1887], ["H", 0.1034, 0.0989, 0.2285], ["H", 0.1177, 0.4406, 0.2271], ["H", 0.4365, 0.5096, 0.8697], ["H", 0.118, 0.2209, 0.8401], ["H", 0.9549, 0.821, 0.8742], ["H", 0.3535, 0.5728, 0.8461]]}, "definitions": "The barrier for holes is the channel's valence edge less the insulator's, and that for electrons is the insulator's conduction edge less the channel's. By our own rule, the glass's valence edge passes over one filled level for every 20 anions, which in oxides usually puts it 0.2 to 0.7 eV under the highest, and with nitrogen can put it further. Its conduction edge passes over up to as many empty levels that are spread over fewer than ten atoms.", "run_times": ["r²SCAN and HSE06 on the channel in our DFT code, 2 runs (3 to 12 atoms): 8 to 30 s each on 16 vCPUs (AMD EPYC, Intel Xeon).", "melt, quench and vibrations of the glass with PET-MAD, 6 runs (114 atoms): 1,860 to 2,666 s each on 4 vCPUs (AMD EPYC, Intel Xeon).", "r²SCAN relaxation of the glass in our DFT code, 6 runs (114 atoms): 264 to 468 s each on 16 vCPUs (AMD EPYC, Intel Xeon).", "levels of the glass in our DFT code, once with HSE06 and twice with dielectric-dependent PBE0, 6 runs (114 atoms): 201 to 422 s each on 16 vCPUs (AMD EPYC).", "melt and quench of the film with PET-MAD, 16 runs (138 atoms): 1,365 to 2,712 s each on 4 vCPUs (AMD EPYC, Intel Xeon).", "relaxation of the sheet on the film with PET-MAD and D3, 16 runs (174 atoms): 286 to 828 s each on 4 vCPUs (AMD EPYC, Intel Xeon).", "r²SCAN+rVV10 relaxation of the stack in our DFT code, 16 runs (174 atoms): 56 to 280 s each on 16 vCPUs (AMD EPYC, Intel Xeon)."]}